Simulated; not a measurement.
{"formula": "SrAl2Ge2", "space_group": "Pnma", "property": "relaxed structure and formation energy", "method": {"name": "r²SCAN", "program": "dft", "known_error": "On alloys and other crystals with few anions or none in our tests, it missed measured formation enthalpies by 0.05 eV per atom and volumes by 1.5% on average. Its competing phases and elements may have used any of our builds. Put on one zero, their energies agreed within 0.13 meV per atom in nine of ten, but about one magnetic run in fifty ended in another state."}, "notes": ["A learned potential took the relaxation's first steps, and DFT finished it. No distortion of lower symmetry was looked for, except any that an order of spins or orbitals brings, so the crystal may be unstable against one.", "The hull is built from a list of measured and predicted phases of these elements, in the same method. Most of those were relaxed by a learned potential and then loosely by DFT, which in a few left the potential's cell as it was.", "A label such as Al1 counts that element's sites, in the structure's order.", "The formation energy is relative to fcc Sr (ferromagnetic in r²SCAN, unlike the real metal; the moments lower that metal by about 8 meV per Sr atom), fcc Al and diamond Ge."], "caution": "Some of these results are doubtful; see the notes after them.", "values": {"formation_energy_eV_per_atom": -0.446, "energy_above_hull_meV_per_atom": 44, "cohesive_energy_eV_per_atom": 3.79, "band_gap_eV": 0.0, "states_at_fermi_level_per_eV_per_atom": 0.04, "unenhanced_sommerfeld_coefficient_mJ_per_K2_per_mol_of_atoms": 0.1, "density_g_per_cm3": 4.17, "volume_Å3_per_atom": 22.86, "magnetic_order": "none", "dimensions_of_bonding": 3, "is_polar": false, "nearest_neighbours_Å": {"Al–Ge": 2.51, "Sr–Ge": 3.21}, "neighbours": {"Sr": "7 Ge at 3.21 to 3.55 Å and 9 Al at 3.34 to 3.79 Å", "Al1": "4 Ge (1 at 2.52, 2 at 2.55 and 1 at 2.57 Å), 2 Al at 3.02 Å and 4 Sr (1 at 3.34, 2 at 3.58 and 1 at 3.78 Å)", "Al2": "4 Ge (2 at 2.51, 1 at 2.53 and 1 at 2.57 Å), 2 Al at 3.31 Å and 5 Sr (2 at 3.70, 2 at 3.73 and 1 at 3.79 Å)", "Ge1": "4 Al (1 at 2.53, 2 at 2.55 and 1 at 2.57 Å) and 4 Sr (2 at 3.45 and 2 at 3.55 Å)", "Ge2": "4 Al (2 at 2.51, 1 at 2.52 and 1 at 2.57 Å) and 3 Sr (1 at 3.21 and 2 at 3.28 Å)"}, "shortest_distances_of_other_pairs_Å": {"Ge–Ge": 3.86}, "lowest_mixture_of_other_formulas": [{"formula": "Sr2Al2Ge3", "space_group": "C2/m", "share_of_atoms": 0.7, "formation_energy_eV_per_atom": -0.527, "structure_is_from": "Alexandria"}, {"formula": "Al", "share_of_atoms": 0.2}, {"formula": "Ge", "share_of_atoms": 0.1}], "energy_above_that_mixture_meV_per_atom": -77}, "structure": {"cell": {"a": 10.136, "b": 4.168, "c": 10.822}, "sites": [["Sr", "4c", 0.2485, 0.25, 0.1808], ["Al", "4c", 0.4042, 0.25, 0.453], ["Al", "4c", 0.4558, 0.25, 0.8889], ["Ge", "4c", 0.0224, 0.25, 0.8364], ["Ge", "4c", 0.1556, 0.25, 0.4648]], "relaxed_in": "r²SCAN", "before_relaxation": {"source": "a guess, made by putting other elements into another crystal's structure, and relaxing or resizing it with learned potentials", "space_group": "Pnma", "cell": {"a": 10.115, "b": 4.189, "c": 10.818}, "sites": [["Sr", "4c", 0.2482, 0.25, 0.1794], ["Al", "4c", 0.4028, 0.25, 0.4538], ["Al", "4c", 0.4565, 0.25, 0.8862], ["Ge", "4c", 0.0243, 0.25, 0.8386], ["Ge", "4c", 0.1529, 0.25, 0.463]]}}, "notes_on_the_results": {"notes": ["The states at the Fermi level are averaged over about 0.1 eV. Its bands overlap so little that this average may be what gives it most of them, so they and the Sommerfeld coefficient are only rough.", "The crystal lies 44 meV per atom above another structure of this formula, one from the Materials Project in space group P-3m1. That structure has a formation energy of −0.489 eV per atom and 23.1 Å³ per atom, and is listed with 5 atoms in its primitive cell. On its own mesh of k-points, that structure's gap is zero in r²SCAN. The Materials Project or the COD lists a sample in that space group.", "The relaxed crystal is itself among the listed phases, one built by analogy with a form of BaAl₂Ge₂.", "No moments survive from a start with parallel spins.", "It has no gap, as the valence and conduction bands overlap, by at least 0.10 eV.", "Its bands, in r²SCAN, touch or overlap only slightly, and that functional can close a real gap."]}, "run_times": {"relaxation_and_ground_state": ["The learned potential PET-MAD, first guess at the structure, which DFT may not use (20 atoms): 20 s on 4 vCPUs (Intel Xeon).", "r²SCAN single point, 2 runs (20 atoms): 24 s (84 k-points, light settings) and 28 s (24 k-points, spin-polarised) on 4 vCPUs (Intel Xeon).", "r²SCAN single point, 2 runs (20 atoms): 7 s (84 k-points, spin-polarised, light settings) and 14 s (216 k-points) on 16 vCPUs (AMD EPYC).", "r²SCAN relaxation (20 atoms, 84 k-points, 5 steps): 27 s on 16 vCPUs (Intel Xeon).", "r²SCAN single point with band energies, 3 runs (20 atoms, 96 k-points): from 10 s (bands at 11 k-points) to 19 s (bands at 117 k-points) on 16 vCPUs, summing to 46 s.", "Together these used 30 vCPU-minutes."]}}